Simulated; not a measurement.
{"formula": "AgZr2(PO4)3", "space_group": "R-3c", "property": "band gap", "method": {"name": "HSE06, without phonons or spin–orbit coupling, but for the values that name the coupling", "program": "dft"}, "values": {"band_gap_eV": 5.81, "gap_type": "direct", "valence_top_at": "Γ", "conduction_bottom_at": "Γ", "least_direct_gap_eV": 5.81, "band_gap_with_spin_orbit_eV": 5.74}, "structure": {"cell": {"a": 8.877, "c": 22.802}, "sites": [["Ag", "6b", 0, 0, 0], ["Zr", "12c", 0, 0, 0.1449], ["P", "18e", 0.2896, 0, 0.25], ["O", "36f", 0.0156, 0.1992, 0.1951], ["O", "36f", 0.0248, 0.1957, 0.9127]], "relaxed_in": "r²SCAN", "starting_structure": "a calculated one from the Materials Cloud three-dimensional crystals database, as copied in the data set Massive Atomic Diversity"}, "ground_state": {"method": "r²SCAN", "program": "dft", "energy_above_hull_meV_per_atom": 0, "band_gap_eV": 4.42, "magnetic_order": "none"}, "notes_on_the_results": {"notes": ["The gap with spin–orbit coupling is HSE06's, less the 0.07 eV that the coupling takes from the gap in r²SCAN on this structure."], "on_the_method": {"known_error": "In our tests on crystals other than halides to which it gave 4 to 6 eV, HSE06 missed 14 measured band gaps by 0.4 eV on average, nearly always too narrow, and 28 edges of absorption by as much, either way."}}, "run_times": {"this_property": ["HSE06 single point (36 atoms, 16 k-points): 23 s on 16 vCPUs (AMD EPYC).", "r²SCAN+SOC single point with band energies (36 atoms, 25 k-points, with a search for the band edges over many further k-points): 21 s on 16 vCPUs (AMD EPYC).", "Together these used 12 vCPU-minutes.", "Of these, the runs added for a study of the band edges with spin–orbit coupling (methods run: r²SCAN+SOC) used 5.6 vCPU-minutes.", "A calculation may also rest on runs that weren't added for it."]}}